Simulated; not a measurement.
{"formula": "Bi4Ti3O12", "space_group": "Pc", "property": "point defect", "of": {"defect": "Ti vacancy", "site": ["Ti", "2a", 0.5814, 0.2524, 0.3573]}, "method": {"name": "HSE06 supercell at one k-point, with the atoms held where r²SCAN left them after a search in PBEsol, and corrected for its size", "program": "VASP 6.6.1, with our DFT code for the band gap and the permittivities, and pydefect 0.10.1 for the correction", "known_error": "This sort of defect wasn't checked systematically, but donors' levels deeper than 0.1 eV were 0.3 eV from measured ones on average, and anion vacancies' 0.5 eV."}, "notes": ["Each charge's spin was chosen at a k-point that splits degenerate levels, and in PBEsol unless another came close there, so a higher one may be the true one. Only the nearest neighbours are listed, so longer bonds may be left out.", "In such a compound of Bi and Ti, HSE06's gap may be too wide as well as too narrow, and the levels' depths err with it.", "The remaining notes are on the crystal's structure and ground state.", "With spin–orbit coupling a gap in r²SCAN is usually too narrow, so it needn't be nearer the real one than the gap without."], "caution": "Some of these results are doubtful; see the notes after them.", "structure": {"cell": {"a": 16.789, "b": 5.41, "c": 5.464, "beta": 99.33}, "sites": [["Bi", "2a", 0, 0.227, 0], ["Bi", "2a", 0.154, 0.2712, 0.5815], ["Bi", "2a", 0.4459, 0.2464, 0.7437], ["Bi", "2a", 0.7114, 0.25, 0.8803], ["Ti", "2a", 0.3225, 0.2508, 0.2317], ["Ti", "2a", 0.5814, 0.2524, 0.3573], ["Ti", "2a", 0.8346, 0.252, 0.49], ["O", "2a", 0.0782, 0.4896, 0.8176], ["O", "2a", 0.0784, 0.01, 0.3177], ["O", "2a", 0.2183, 0.3041, 0.1861], ["O", "2a", 0.3347, 0.0352, 0.5378], ["O", "2a", 0.3584, 0.4838, 1.0006], ["O", "2a", 0.4656, 0.1856, 0.348], ["O", "2a", 0.5661, 0.4633, 0.6677], ["O", "2a", 0.6004, 0.0267, 0.1244], ["O", "2a", 0.6983, 0.3229, 0.4671], ["O", "2a", 0.8001, 0.0282, 0.2177], ["O", "2a", 0.8276, 0.4515, 0.8026], ["O", "2a", 0.9397, 0.191, 0.5527]], "relaxed_in": "r²SCAN", "starting_structure": "a calculated one from the Materials Project"}, "values": {"host_band_gap_eV": 3.83, "stable_charges": null, "transition_levels": [{"charges": "+2/+1", "above_valence_band_eV": null, "below_conduction_band_eV": null}, {"charges": "+1/0", "above_valence_band_eV": null, "below_conduction_band_eV": null}, {"charges": "0/-4", "above_valence_band_eV": null, "below_conduction_band_eV": null}]}, "ground_state": {"method": "r²SCAN", "program": "our DFT code", "energy_above_hull_meV_per_atom": 0, "magnetic_order": "none"}, "notes_on_the_results": {"notes": ["Charges from +2 to −4 were calculated, in a supercell of 152 atoms whose images lie 10.9 Å apart. There, at one mean-value k-point, away from Γ, VASP relaxed 61 defect structures with PBEsol, and then, with r²SCAN, the best at each charge that the defect held. A relaxation stops, often at its first step in the second functional, once it is predicted to gain under 4 meV more in the first or 8 meV in the second, and that gain is counted. One that runs out of steps may have up to 50 meV left. The size correction (after Kumagai and Oba) uses a static permittivity of 51 to 102 by axis. Of three sites it is on the one that is lowest at a charge of −4, by 0.24 and 0.47 eV in PBEsol. Its other charges were started only there, and on another site its levels may differ.", "VASP then ran HSE06 on six of the defect's structures and on the perfect cell, with the atoms held. Those are the states that were stable in r²SCAN or might become so, and the hybrid hasn't tested any other charge. The valence-band top is the perfect cell's highest level, moved by r²SCAN's step from its k-point to the true top, and the gap of 3.8 eV is HSE06's by our DFT code. These values leave out spin–orbit coupling, which narrows the ground state's gap by 0.13 eV.", "As the Fermi level rises through the gap, the defect's charge seems to go from +2 to +1, then 0, then −4. (+2/+1) isn't settled, and came out 0.17 eV above the valence-band top and 3.66 eV below the conduction-band bottom. (+1/0) isn't settled, and came out 0.68 eV above the valence-band top and 3.15 eV below the conduction-band bottom. (0/−4) isn't settled: at a charge of −3, the search for a trapped hole found only one that has at most a quarter of its orbital on any one atom, and whose depth this method can't give. Such a carrier can still be a small polaron that one atom shares with its neighbours. By r²SCAN or r²SCAN+rVV10, with the self-interaction taken out, most that we examined had over two thirds of their orbital on seven atoms. Whatever that state's energy, the charges −2 and −4 cross 1.06 eV above the valence-band top and 2.77 eV below the conduction-band bottom. The charge of 0 may not be stable at all, since the state at a charge of −3 may lie lower.", "Counting from the valence-band top, the study from r²SCAN's energies, in the same gap, has (+2/+1) at 0.58 eV; (+1/0) at 0.63 eV; (0/−4) unsettled at 1.17 eV. Not all of that study's levels are settled.", "At a charge of −4, its 6 nearest O (at first 1.83 to 2.09 Å away) move about 0.2 Å outwards. At a charge of 0, with two unpaired electrons and 90% of the atoms' spin on two O, one O atom nearby moves 1.0 Å towards the site, and then has 1 O at 1.24 Å, while one other O atom moves 0.6 Å towards the site. At a charge of +1, with one unpaired electron and 90% of the atoms' spin on three O, one O atom nearby moves 1.7 Å, into the empty site, and then has 2 O at 1.33 to 1.39 Å. At a charge of +2, one O atom nearby moves 1.7 Å, into the empty site, and then has 2 O at 1.40 to 1.44 Å.", "At a charge of 0, HSE06 leaves a force of 2.1 eV/Å, net of any in the perfect cell, on an atom, so that state might gain up to some tenths of an eV by relaxing.", "At a charge of −2 or above, the vacancy's holes can bond the anions around it in many ways. So further starting structures brought those anions together, or moved one towards the empty site. The most promising new structures, if any, were also relaxed in r²SCAN, and count where it finds them clearly lower. A still lower one isn't ruled out. That near the valence-band top, and at so high a charge, (+2/+1) may not lie in the gap at all, given the error of the correction for the cell's size.", "These further numbers aren't settled. By HSE06's own states, at +2, +1, 0, −1, −2 and −4, (0/−4) lies 1.26 eV above the valence-band top.", "The study in r²SCAN has these doubts, which the hybrid hasn't tested. With the Fermi level at the valence-band top, Bi on Ti's site and a distant vacancy of Bi together cost 1.3 eV less, so there this vacancy may turn into such a pair. A separate search, for the crystal's neutral vacancies, which our DFT code relaxed from a learned potential's guesses, found this defect lower, with a formation energy at the valence-band top of 4.03 eV at a charge of 0, though perhaps on another site. So a stable charge or a level may be missing or wrong here.", "The remaining notes are on the crystal's structure and ground state.", "The ground state's band edges weren't searched for again with spin–orbit coupling, so its gap with that may be too wide.", "Without spin–orbit coupling, a wide gap in r²SCAN of an oxide of Bi is typically within about 10% of the measured edge of absorption."]}, "run_times": {"this_property": ["Our DFT code, r²SCAN single point (38 atoms, 24 k-points): 41 s on 4 vCPUs (AMD EPYC).", "Our DFT code, HSE06 single point with band energies (38 atoms, 30 k-points, bands at 4 k-points): 5.2 min on 32 vCPUs (AMD EPYC).", "Our DFT code, r²SCAN single point with band energies (38 atoms, 50 k-points, bands at 4 k-points): 23 s on 16 vCPUs (AMD EPYC).", "Our DFT code, r²SCAN DFPT Γ-point phonons, permittivity and Born charges with their ground state (38 atoms, 40 k-points, further k-points of its own for the field's response): 6.8 min on 16 vCPUs (AMD EPYC).", "Our DFT code, r²SCAN DFPT Γ-point phonons with their ground state (38 atoms, 120 k-points): 25 min on 16 vCPUs (AMD EPYC).", "pydefect, finite-size charge corrections, 65 runs: 2 to 18 s each on 4 vCPUs, summing to 4.0 min.", "Its runs, timed or not, include those on the perfect crystal, and the semilocal search for the defect's structures."]}}